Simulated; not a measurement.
{"film": "amorphous Ga–Zn oxide (Ga:Zn = 2:1)", "defect": "one added H", "series": "Added H atoms in amorphous Ga–Zn oxide (Ga:Zn = 2:1), from site to site", "method": "Plane-wave PAW DFT in our DFT code, at the one k-point (¼, ¼, ¼) and at the film's own fixed lattice. r²SCAN found the structures, with the middle of a smooth cutoff at 330 eV in the searches and then at 540 eV. HSE06, DD-PBE0 and HISS are single points at those structures, at 510 eV. DD-PBE0 has 1/ε∞ = 0.313 of exact exchange, by the film's calculated ε∞, and HISS is a double range-separated hybrid. An even number of electrons was relaxed without spin, and then tested for a lower magnetic state in r²SCAN, but in the hybrids only at saddles with a narrow gap. \"HSE06, relaxed\" is no single point, but has each structure converged again in HSE06. At each charge DFT relaxed starting structures about the site, and for a full shell that stayed there a learned potential proposed more. The lowest form at the site was taken, which needn't be the lowest in the cell. Where hops were searched, it then settled, step by step, into any lower minimum that it reaches with its electrons kept, either over less than 0.2 eV or, if that minimum is no hop away, by a way no higher than its lowest hop. Values are for the settled form unless they say otherwise. H was searched throughout one sphere, of radius 3.5 Å about an O, so its forms lie at different places. At +1 it's a hydroxyl. At −1 it was searched as H⁻ on metal, and separately as a hydroxyl beside two electrons that metals trap within 4.2 Å of the H, and a level takes the lower of those in each method unless it says otherwise. That second search mostly began by drawing two metals together as the O between them made way. It had no learned potential, hops or settling, so how fast its form arises is unknown, and charge 0 wasn't started from it. A hop moves an O or H by over 1.5 Å to another site, or changes what an H is bonded to. It keeps any trapped electrons at every minimum and saddle on its way, and in r²SCAN has a barrier back of at least 0.15 eV. Its barrier is r²SCAN's highest saddle over the start, with no zero-point energy or correction for images. Where it has several, those within 0.1 eV of that one were tested too, and some lower ones, as where its prefactor is large. Its rate adds the waiting time over any of them that lengthens the wait by a quarter or more in some method. An untested one may still be the slowest. A rate is along that one way, and counts no time in any minimum but the start. A hop's end may fall further. A single hop may be undone, so these aren't the activation energies of diffusion. Climbing-image nudged elastic bands (NEBs) ran towards the likeliest neighbouring minima. A saddle was sought at each hump, and any that converged was relaxed down both sides, until saddles, or NEBs with no hump, joined the two ends, or a few rounds had run. The lowest hops found are given, with each sort of end in turn. Rates are from harmonic transition-state theory with quantum modes and no thermal expansion, times Skodje and Truhlar's tunnelling factor for a parabolic barrier. A prefactor is one saddle's rate divided by exp(−barrier/kT), so it includes the zero-point energy, which the barrier leaves out. Every method's rate has r²SCAN's prefactor, in which any other mode within 15 cm⁻¹ of zero counts as 15. The modes are the whole cell's, at the lower cutoff. Structures and charges are r²SCAN's. In, Ga and Zn count as bonded to O within 2.65, 2.35 and 2.5 Å, and to H within 2.45, 2.2 and 2.25. A bond to O is broken or made if it passes that by 0.15 Å on both sides. Coordinates are in Å from the O, the vacant site, the H or the middle of two H.", "film's_making": "The film is modelled by 8 cubic, periodic and stoichiometric cells of 168 atoms, with no surface and no hydrogen of their own. A learned potential cooled each from a melt, at 10 K/ps from 1,900 to 700 K, at no pressure. r²SCAN relaxed the cells to zero pressure, though a cube keeps a shear stress of about 1 GPa, and aged them: it put a vacancy (neutral, and +2) or a proton at each O, or a hydride beside each metal atom, relaxed, undid that and relaxed again, and kept any form that was over 0.04 eV lower with no O–O or metal–metal bond. A wider search can still find lower ones. A sputtered or ALD film isn't made so, and its structure may differ.", "known_errors": "At 34 sites r²SCAN's search was repeated with twice the effort and another seed. Of their 50 lowest barriers, 37 stayed within 0.05 eV. The rest moved by a median of 24%, and three several-fold, mostly as the defect began in another form. At the full cutoff and with opposite finite differences, 12 hops' r²SCAN prefactors moved by 0.08 of a decade (root mean square; 20%), but the harmonic approximation itself wasn't tested. Converged again in cells eight times as large, in r²SCAN at the lower cutoff, 61 barriers moved by 0.10 eV (root mean square; 12% of their mean), and most where the defect rearranges the film widely. Nine more had saddles whose filled level lay over r²SCAN's conduction edge or within 0.3 eV of it, and at least four of those ionised. Even with their electrons kept at the defect, the nine fell by 25% on average (17% in HSE06 at those structures), and two by over 75%. At the same structures, 31 r²SCAN barriers differed in VASP by 0.05 eV (root mean square; 6%). Against the RPA at the same structures, 36 barriers of defects with H were on average 12% lower in r²SCAN, and 7 to 8% in HSE06 and DD-PBE0, while HISS's scattered by 12%. For 24 of bare vacancies, the root mean square difference was 5% in HSE06 and DD-PBE0, 10% in r²SCAN and 14% in HISS. ", "lab_check": "We found no measurement of single hops in a film, or of H⁻'s, so only H⁺'s long-range diffusion was tested. For H⁺ in crystalline In₂O₃, HSE06's diffusivity at 450 °C was 6 times the measured one, within our bar of 30 times, but its activation energy was 44% (0.21 eV) too high, which misses our bar of 25%. In amorphous InGaZnO₄, HSE06's diffusivity (a geometric mean of eight cells) was off from four measured ones by a factor of 12 (from the logarithms' root mean square), within the bar of 30, being about 12 times too low at 100 °C and 19 times too high at 400. Its activation energy was 54% (0.44 eV) over the slope through those four, which misses the bar of 25%, and the other methods' were 46 to 68% over. The search was widened after the first comparison, in which HSE06 had a factor of 14 and 61%. The four are from one study, by way of a later paper's figure, of films rich in H whose ratio we took to be 1:1:1, and don't lie on one line: deuterium's slope up to 200 °C is 0.89 eV, and H's from 300 °C is 1.29. In crystalline ZnO, where we set no bar as measured slopes disagree, HSE06's diffusivity at 300 °C was about 85 times two measured ones, which traps may lower. Models of films' anneals and transistors' drift that were built on like calculations have missed their tests against measurements.", "cell": {"atoms": "Ga48 Zn24 O96", "side_Å": 12.77, "film's_density_g/cm³": 5.08}, "site": "cell 2, site 156, an O that was chosen at random, apart from its cell's others", "charges": [{"charge": "+1", "start": {"hydrogen_is": "a hydroxyl", "hydrogen": [{"nearest_O_Å": 1.0, "next_O_Å": 1.75, "between_those_O_Å": 2.73, "nearest_O's_metals": "Ga at 1.95 Å (5 O), Zn at 2.10 Å (4 O), Zn at 2.10 Å (5 O)", "Bader_charge_e": 0.63}]}, "search": "33 relaxations at neighbouring places, 55 NEBs and 52 saddles", "hops": [{"hop": "the proton moves to another O", "saddles_on_the_way": 3, "H_moves_Å": [1.7], "film's_change": {"furthest_move": "Zn by 0.98 Å", "move_over_0.5_Å": "2 Zn, 3 O and 1 Ga", "bonds_broken": "1 Ga–O and 2 Zn–O", "bonds_made": "4 Ga–O and 2 Zn–O"}, "saddle": {"its_unstable_mode_moves_most": "H", "hydrogen": [{"nearest_O_Å": 1.203, "next_O_Å": 1.27, "between_those_O_Å": 2.45, "nearest_O's_metals": "Ga at 1.91 Å (4 O), Zn at 1.95 Å (4 O), Zn at 2.14 Å (5 O)", "Bader_charge_e": 0.63}], "atoms_within_3.5_Å_of_the_moving_H_xyz": "H 0.00 0.00 0.00; O -0.62 -0.96 -0.39; O 0.39 1.07 0.56; Zn -2.12 0.27 -0.66; Ga 1.00 0.36 2.20; O 1.85 -1.21 1.47; Ga -0.05 -1.93 -1.92; Ga 0.45 2.94 0.25; O -1.62 1.39 -2.14; O 1.80 -1.59 -1.92; Zn -1.33 -2.74 0.54; Ga 2.55 0.06 -2.18", "imaginary_wavenumber_cm⁻¹": 954}, "end": {"hydrogen_is": "a hydroxyl", "hydrogen": [{"nearest_O_Å": 0.981, "next_O_Å": 1.9, "between_those_O_Å": 2.8, "nearest_O's_metals": "Ga at 1.92 Å (4 O), Ga at 1.93 Å (5 O)", "Bader_charge_e": 0.62}]}, "end_over_the_start_eV": {"r²SCAN": 0.45, "HSE06": 0.48, "DD-PBE0": 0.48, "HISS": 0.56, "HSE06, relaxed": 0.48}, "barrier_eV": {"r²SCAN": 0.75, "HSE06": 0.81, "DD-PBE0": 0.85, "HISS": 0.99, "HSE06, relaxed": 0.81}, "barrier's_range_across_methods": {"eV": 0.25, "percent_of_their_mean": 29}, "zero-point_change_eV": -0.15, "rates": {"100 °C": {"prefactor_THz": 310.0, "log10_of_the_rate_per_second": {"r²SCAN": 4.4, "HSE06": 3.6, "DD-PBE0": 3.0, "HISS": 1.1, "HSE06, relaxed": 3.5}, "range_in_decades": 3.3, "H's_rate_over_D's": 4.9}, "250 °C": {"prefactor_THz": 71.0, "log10_of_the_rate_per_second": {"r²SCAN": 6.7, "HSE06": 6.1, "DD-PBE0": 5.6, "HISS": 4.3, "HSE06, relaxed": 6.1}, "range_in_decades": 2.4, "H's_rate_over_D's": 3.0}, "400 °C": {"prefactor_THz": 35.0, "log10_of_the_rate_per_second": {"r²SCAN": 8.0, "HSE06": 7.5, "DD-PBE0": 7.2, "HISS": 6.1, "HSE06, relaxed": 7.5}, "range_in_decades": 1.8, "H's_rate_over_D's": 2.3}}}, {"hop": "the proton moves to another O", "saddles_on_the_way": 2, "at_the_highest": "H turns on its O", "H_moves_Å": [3.37], "film's_change": {"furthest_move": "O by 0.58 Å", "move_over_0.5_Å": "1 O", "bonds_broken": "1 Ga–O"}, "saddle": {"its_unstable_mode_moves_most": "H", "hydrogen": [{"nearest_O_Å": 0.964, "next_O_Å": 2.39, "between_those_O_Å": 3.28, "nearest_O's_metals": "Ga at 1.86 Å (4 O), Zn at 2.02 Å (4 O)", "Bader_charge_e": 0.55}], "atoms_within_3.5_Å_of_the_moving_H_xyz": "H 0.00 0.00 0.00; O 0.28 0.47 -0.79; Zn -0.46 -2.05 0.31; O -1.58 -0.62 1.68; Zn -0.28 2.38 -0.41; Ga 1.13 -0.54 -2.11; O -2.01 -1.88 -0.65; O 0.73 -2.28 -1.57; O 0.87 -2.28 1.57; Ga -2.43 1.06 1.34; O 2.84 0.42 1.18; O -2.20 2.29 0.02; Ga 2.23 -1.11 2.04; O 1.36 2.89 0.47; O 1.04 0.34 3.05; Ga 2.00 1.99 1.99; Ga -0.83 -0.17 3.36", "imaginary_wavenumber_cm⁻¹": 414}, "end": {"hydrogen_is": "a hydroxyl", "hydrogen": [{"nearest_O_Å": 0.977, "next_O_Å": 2.07, "between_those_O_Å": 2.74, "nearest_O's_metals": "Zn at 1.96 Å (4 O), Zn at 2.04 Å (5 O), Zn at 2.21 Å (5 O)", "Bader_charge_e": 0.57}]}, "end_over_the_start_eV": {"r²SCAN": 0.13, "HSE06": 0.1, "DD-PBE0": 0.08, "HISS": 0.07, "HSE06, relaxed": 0.1}, "barrier_eV": {"r²SCAN": 0.95, "HSE06": 1.03, "DD-PBE0": 1.05, "HISS": 1.06, "HSE06, relaxed": 1.03}, "barrier's_range_across_methods": {"eV": 0.11, "percent_of_their_mean": 11}, "zero-point_change_eV": -0.04, "rates": {"100 °C": {"prefactor_THz": 190.0, "log10_of_the_rate_per_second": {"r²SCAN": 1.4, "HSE06": 0.4, "DD-PBE0": 0.1, "HISS": -0.1, "HSE06, relaxed": 0.4}, "range_in_decades": 1.5, "H's_rate_over_D's": 1.4}, "250 °C": {"prefactor_THz": 180.0, "log10_of_the_rate_per_second": {"r²SCAN": 5.1, "HSE06": 4.3, "DD-PBE0": 4.1, "HISS": 4.0, "HSE06, relaxed": 4.4}, "range_in_decades": 1.1, "H's_rate_over_D's": 1.3}, "400 °C": {"prefactor_THz": 190.0, "log10_of_the_rate_per_second": {"r²SCAN": 7.1, "HSE06": 6.6, "DD-PBE0": 6.4, "HISS": 6.3, "HSE06, relaxed": 6.6}, "range_in_decades": 0.8, "H's_rate_over_D's": 1.3}}}, {"hop": "the proton moves to another O", "saddles_on_the_way": 2, "H_moves_Å": [2.5], "film's_change": {"furthest_move": "O by 0.88 Å", "move_over_0.5_Å": "2 O", "bonds_broken": "1 Ga–O"}, "saddle": {"its_unstable_mode_moves_most": "H", "hydrogen": [{"nearest_O_Å": 1.158, "next_O_Å": 1.32, "between_those_O_Å": 2.35, "nearest_O's_metals": "Ga at 1.87 Å (5 O), Ga at 2.02 Å (5 O), Ga at 2.19 Å (5 O)", "Bader_charge_e": 0.63}], "atoms_within_3.5_Å_of_the_moving_H_xyz": "H 0.00 0.00 0.00; O -0.21 -0.54 1.00; O 0.78 0.90 -0.58; Ga 1.78 0.38 0.90; Ga -1.01 1.05 1.96; O -0.01 -1.11 -2.29; Ga 0.68 0.61 -2.38; O -1.71 1.95 0.49; O 0.87 1.41 2.24; O -2.64 -0.65 -0.85; Ga -0.75 -2.09 1.89; O 2.71 -1.28 0.50; Ga -1.84 -1.48 -2.23; Zn -3.16 1.18 -0.56", "imaginary_wavenumber_cm⁻¹": 990}, "end": {"hydrogen_is": "a hydroxyl", "hydrogen": [{"nearest_O_Å": 0.997, "next_O_Å": 1.67, "between_those_O_Å": 2.67, "nearest_O's_metals": "Ga at 1.89 Å (4 O), Ga at 1.95 Å (5 O)", "Bader_charge_e": 0.62}]}, "end_over_the_start_eV": {"r²SCAN": 0.06, "HSE06": 0.01, "DD-PBE0": -0.04, "HISS": -0.16, "HSE06, relaxed": 0.01}, "barrier_eV": {"r²SCAN": 1.07, "HSE06": 1.02, "DD-PBE0": 0.97, "HISS": 0.83, "HSE06, relaxed": 1.02}, "barrier's_range_across_methods": {"eV": 0.24, "percent_of_their_mean": 24}, "zero-point_change_eV": -0.06, "rates": {"100 °C": {"prefactor_THz": 160.0, "log10_of_the_rate_per_second": {"r²SCAN": -0.2, "HSE06": 0.4, "DD-PBE0": 1.1, "HISS": 2.9, "HSE06, relaxed": 0.5}, "range_in_decades": 3.2, "H's_rate_over_D's": 4.5}, "250 °C": {"prefactor_THz": 70.0, "log10_of_the_rate_per_second": {"r²SCAN": 3.5, "HSE06": 4.0, "DD-PBE0": 4.5, "HISS": 5.8, "HSE06, relaxed": 4.0}, "range_in_decades": 2.3, "H's_rate_over_D's": 2.8}, "400 °C": {"prefactor_THz": 46.0, "log10_of_the_rate_per_second": {"r²SCAN": 5.7, "HSE06": 6.0, "DD-PBE0": 6.4, "HISS": 7.4, "HSE06, relaxed": 6.1}, "range_in_decades": 1.8, "H's_rate_over_D's": 2.2}}}], "notes": ["It also shifts to and from a neighbouring place, over less than 0.2 eV and with too low a barrier back to count as a hop."]}, {"charge": "−1", "start": {"hydrogen_is": "H on metal", "hydrogen": [{"nearest_O_Å": 2.421, "its_metals": "Ga at 1.58 Å (3 O), Ga at 1.86 Å (4 O)", "Bader_charge_e": -0.46}]}, "search": "22 relaxations at neighbouring places, 16 NEBs and 24 saddles", "ionising": "It can give electrons to the conduction band, as it becomes a hydroxyl. In r²SCAN the lowest such way found has its top 2.09 eV over the start. That is only an upper bound, and has no rate, since the band lies well over its true edge at this k-point.", "hops": [{"hop": "from H on metal to a hydroxyl", "saddles_on_the_way": 1, "H_moves_Å": [3.07], "film's_change": {"furthest_move": "Ga by 0.65 Å", "move_over_0.5_Å": "1 Ga", "bonds_broken": "2 Ga–O"}, "saddle": {"its_unstable_mode_moves_most": "H", "hydrogen": [{"nearest_O_Å": 1.434, "next_O_Å": 2.44, "between_those_O_Å": 2.88, "nearest_O's_metals": "Ga at 1.88 Å (4 O), Ga at 1.91 Å (5 O)", "its_metals": "Ga at 1.82 Å (3 O), Ga at 1.87 Å (3 O)", "Bader_charge_e": -0.1}], "atoms_within_3.5_Å_of_the_moving_H_xyz": "H 0.00 0.00 0.00; O 0.17 -0.86 -1.14; Ga -1.48 0.52 0.93; Ga 1.11 1.00 1.13; Ga 1.30 -1.84 -0.01; O 2.27 -0.45 0.80; O -2.42 -0.60 -0.29; Zn 0.39 1.89 -1.78; O -0.03 -2.45 1.13; O 1.78 2.01 -0.39; Ga -1.50 -1.63 -1.63; O -1.35 2.34 0.71; O -1.78 -0.46 2.48; O -1.51 1.76 -2.05; Zn -0.27 -1.68 2.92", "imaginary_wavenumber_cm⁻¹": 1089}, "end": {"hydrogen_is": "a hydroxyl", "hydrogen": [{"nearest_O_Å": 0.976, "next_O_Å": 1.94, "between_those_O_Å": 2.9, "nearest_O's_metals": "Ga at 1.93 Å (4 O), Ga at 1.99 Å (5 O)", "Bader_charge_e": 0.61}], "trapped_electrons": {"of_the_highest_filled_level": "Ga with 3 O has 22% (and gains 0.66 e), Ga with 3 O has 18% (and gains 0.52 e)", "closest_of_those_metals": "Ga–Ga at 2.40 Å, against 3.33 in the perfect film"}}, "end_over_the_start_eV": {"r²SCAN": 0.17, "HSE06": 0.14, "DD-PBE0": 0.17, "HISS": 0.2, "HSE06, relaxed": 0.13}, "barrier_eV": {"r²SCAN": 1.15, "HSE06": 1.21, "DD-PBE0": 1.28, "HISS": 1.37, "HSE06, relaxed": 1.21}, "barrier's_range_across_methods": {"eV": 0.22, "percent_of_their_mean": 17}, "zero-point_change_eV": -0.07, "rates": {"100 °C": {"prefactor_THz": 87.0, "log10_of_the_rate_per_second": {"r²SCAN": -1.7, "HSE06": -2.5, "DD-PBE0": -3.4, "HISS": -4.6, "HSE06, relaxed": -2.4}, "range_in_decades": 2.9, "H's_rate_over_D's": 3.1}, "250 °C": {"prefactor_THz": 36.0, "log10_of_the_rate_per_second": {"r²SCAN": 2.4, "HSE06": 1.9, "DD-PBE0": 1.2, "HISS": 0.3, "HSE06, relaxed": 1.9}, "range_in_decades": 2.1, "H's_rate_over_D's": 2.1}, "400 °C": {"prefactor_THz": 25.0, "log10_of_the_rate_per_second": {"r²SCAN": 4.8, "HSE06": 4.3, "DD-PBE0": 3.8, "HISS": 3.1, "HSE06, relaxed": 4.3}, "range_in_decades": 1.6, "H's_rate_over_D's": 1.8}}}, {"hop": "H moves among the metals", "saddles_on_the_way": 1, "H_moves_Å": [3.25], "film's_change": {"furthest_move": "O by 1.96 Å", "move_over_0.5_Å": "3 O", "bonds_broken": "3 Ga–O and 1 Zn–O", "bonds_made": "1 Ga–O and 2 Zn–O"}, "saddle": {"its_unstable_mode_moves_most": "H", "hydrogen": [{"nearest_O_Å": 1.905, "its_metals": "Ga at 1.50 Å (4 O)", "Bader_charge_e": -0.3}], "atoms_within_3.5_Å_of_the_moving_H_xyz": "H 0.00 0.00 0.00; Ga -0.24 0.78 -1.26; O -0.40 -1.42 1.21; O -0.22 2.46 -0.33; O 0.83 -0.91 -2.19; O 2.37 -1.03 0.57; Ga -0.98 -0.38 2.57; Ga 2.44 -0.78 -1.23; Zn -1.85 -2.23 0.33; Ga 1.21 -2.24 1.53; O -1.87 0.75 -2.19; O -1.63 1.29 2.23; Ga -0.96 2.77 1.26; O 0.48 1.66 -2.79; Ga -0.27 -2.31 -2.59", "imaginary_wavenumber_cm⁻¹": 169}, "end": {"hydrogen_is": "H on metal", "hydrogen": [{"nearest_O_Å": 2.48, "its_metals": "Ga at 1.55 Å (4 O)", "Bader_charge_e": -0.38}]}, "end_over_the_start_eV": {"r²SCAN": 0.93, "HSE06": 0.96, "DD-PBE0": 0.98, "HISS": 1.02, "HSE06, relaxed": 0.96}, "barrier_eV": {"r²SCAN": 1.35, "HSE06": 1.34, "DD-PBE0": 1.33, "HISS": 1.29}, "barrier's_range_across_methods": {"eV": 0.06, "percent_of_their_mean": 4}, "zero-point_change_eV": -0.01, "rates": {"100 °C": {"prefactor_THz": 74.0, "log10_of_the_rate_per_second": {"r²SCAN": -4.4, "HSE06": -4.2, "DD-PBE0": -4.1, "HISS": -3.6}, "range_in_decades": 0.8, "H's_rate_over_D's": 1.2}, "250 °C": {"prefactor_THz": 86.0, "log10_of_the_rate_per_second": {"r²SCAN": 0.9, "HSE06": 1.0, "DD-PBE0": 1.1, "HISS": 1.5}, "range_in_decades": 0.6, "H's_rate_over_D's": 1.1}, "400 °C": {"prefactor_THz": 93.0, "log10_of_the_rate_per_second": {"r²SCAN": 3.9, "HSE06": 3.9, "DD-PBE0": 4.0, "HISS": 4.3}, "range_in_decades": 0.4, "H's_rate_over_D's": 1.1}}, "notes": ["At the saddle, relaxing in HSE06 led to another structure, with a move of 0.6 Å, so that has no value."]}]}], "note_on_the_runs": "A run of rough relaxations has up to four, with the time of all and the steps of the longest.", "run_times": ["rough r²SCAN relaxations of a search, in our DFT code, 15 runs (169 atoms): 154 to 2,363 s each on 4 vCPUs (AMD EPYC, Intel Xeon).", "rough r²SCAN bands, with their saddles and descents, in our DFT code, 60 runs (169 atoms): 245 to 7,916 s each on 4 vCPUs (AMD EPYC, Intel Xeon).", "rough r²SCAN bands, with their saddles and descents, in our DFT code, 11 runs (169 atoms): 230 to 1,004 s each on 8 vCPUs (AMD EPYC, AMD EPYC 9755, Intel Xeon).", "r²SCAN saddle search and single point, in our DFT code, 6 runs (169 atoms): 196 to 1,801 s each on 8 vCPUs (AMD EPYC, AMD EPYC 9755).", "single points in HSE06, DD-PBE0, HISS, with the search for lower states, in our DFT code, 10 runs (169 atoms): 37 to 56 s each on one H100.", "HSE06 saddle search and single point, in our DFT code, 5 runs (169 atoms): 24 to 42 s each on one H100.", "r²SCAN relaxation and single point, in our DFT code, 5 runs (169 atoms): 261 to 420 s each on 8 vCPUs (AMD EPYC 9755, Intel Xeon).", "HSE06 relaxation and single point, in our DFT code, 5 runs (169 atoms): 21 to 25 s each on one H100.", "the whole cell's rough r²SCAN force constants, by finite differences, in our DFT code, 7 runs (169 atoms): 3,031 to 7,654 s each on 16 vCPUs (AMD EPYC, AMD EPYC 9755)."]}